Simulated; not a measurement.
{"material": "amorphous Ge₃₉Te₆₁", "nominal_atomic_percent": {"Ge": 39.0, "Te": 61.0}, "how_its_cells_were_made": "A learned potential (a NEP) cooled 6 melts of about 100 atoms (starting temperature 1200 K) at 0.7 to 2.1 K/ps, under 0.3 GPa, and another, PET-MAD, annealed them. VASP, in r²SCAN+rVV10 without spin, then relaxed each glass's atoms and volume at 0 K. The melts were cooled under a load, which was chosen to bring six trial glasses near their measured densities. So fast a quench leaves more disorder than a real glass has, and the composition may really crystallise or unmix.", "cell": "Number 3 of 6. One cell's values scatter about the glass's.", "atoms_in_the_cell": {"Ge": 39, "Te": 61}, "structure": {"method": "A learned potential's quench, last relaxed in r²SCAN+rVV10 by our DFT code.", "cubic_cell_side_angstrom": 14.764, "positions_angstrom": {"Ge": [[6.04, 1.78, 3.73], [13.41, 12.0, 1.46], [6.94, 5.84, 1.86], [11.02, 5.78, 2.34], [11.42, 12.47, 4.26], [12.76, 0.54, 13.8], [7.08, 5.02, 5.34], [4.56, 1.77, 10.57], [2.2, 14.4, 3.41], [1.0, 12.13, 12.98], [1.19, 0.92, 7.14], [6.04, 3.27, 13.87], [10.84, 2.97, 8.43], [13.39, 5.39, 10.9], [11.02, 11.94, 9.34], [13.78, 8.08, 2.44], [4.6, 14.41, 7.33], [6.73, 9.15, 14.08], [6.89, 9.35, 9.95], [8.78, 11.12, 1.98], [3.94, 9.38, 7.6], [13.54, 4.15, 14.36], [11.72, 11.51, 13.18], [5.59, 6.16, 9.28], [14.0, 1.41, 2.4], [8.6, 10.33, 5.58], [12.83, 2.78, 10.02], [0.4, 6.12, 14.3], [1.19, 0.46, 10.59], [5.44, 12.04, 4.04], [2.28, 1.62, 0.23], [6.07, 0.84, 14.11], [3.14, 5.74, 6.83], [3.03, 9.16, 11.44], [10.3, 14.24, 10.28], [11.27, 6.6, 9.87], [9.17, 6.12, 6.89], [12.57, 9.07, 5.93], [1.21, 8.5, 5.13]], "Te": [[10.99, 1.61, 11.75], [8.19, 4.24, 0.23], [10.57, 9.91, 3.69], [13.99, 10.33, 14.27], [9.18, 9.37, 14.74], [8.45, 14.59, 14.16], [10.99, 3.9, 5.97], [14.73, 8.11, 7.55], [2.47, 5.46, 12.85], [8.73, 6.87, 3.49], [13.39, 13.35, 12.02], [12.33, 11.81, 7.08], [6.69, 9.79, 3.68], [8.95, 13.09, 5.32], [3.08, 11.82, 3.12], [8.34, 13.08, 11.7], [13.09, 0.97, 4.81], [6.43, 7.6, 11.95], [14.03, 5.11, 7.76], [2.94, 7.03, 9.16], [2.41, 13.63, 8.57], [6.8, 7.98, 7.65], [4.13, 0.04, 12.51], [11.54, 4.87, 12.88], [5.53, 12.04, 6.65], [0.09, 2.25, 13.05], [1.51, 10.59, 6.83], [4.72, 10.86, 10.12], [1.39, 2.86, 2.51], [4.74, 0.47, 1.6], [0.24, 13.71, 5.25], [10.75, 8.23, 7.78], [12.79, 6.5, 4.27], [14.31, 10.51, 3.47], [14.62, 7.58, 12.19], [3.84, 1.23, 5.36], [5.19, 4.17, 7.37], [9.7, 0.68, 7.96], [5.46, 11.41, 14.15], [1.36, 7.23, 1.67], [13.81, 0.52, 8.86], [1.08, 4.43, 5.82], [7.21, 13.89, 3.23], [10.09, 8.27, 11.54], [0.35, 13.99, 1.12], [6.3, 0.78, 8.92], [5.24, 7.49, 0.76], [11.03, 13.1, 1.33], [6.11, 3.74, 11.35], [12.09, 7.51, 0.56], [3.72, 4.04, 0.17], [8.5, 2.72, 4.91], [8.43, 11.44, 9.09], [12.16, 9.97, 10.87], [9.2, 4.9, 9.43], [2.33, 2.72, 9.62], [1.05, 10.87, 10.65], [3.12, 9.99, 14.11], [12.13, 3.07, 1.57], [3.78, 7.62, 5.15], [5.18, 4.55, 3.39]]}}, "density": {"method": "The volume that VASP's r²SCAN+rVV10 gave after the learned potential's quench.", "known_error": "It was about 4% under the measured density in 32 chalcogenide glasses and films.", "g_per_cm3": 5.48}, "thermal_conductivity": {"method": "Calculated by the harmonic theory of Allen and Feldman, in r²SCAN+rVV10 without spin, by our plane-wave PAW DFT code. That relaxed the cell's atoms again at its volume, to 0.003 eV/Å, and found its force constants by perturbation theory, at 300 eV and Γ. They were interpolated to 4×4×4 wavevectors. The long-ranged forces of the Born charges are left out in this cell, where the filled and empty levels at that k-point, which may be a defect's, lie within 0.5 eV, and the levels there are smeared by 0.05 eV. A mode's diffusivity sums its couplings to the others by the heat flux, and we gave that sum's delta function a Gaussian's standard deviation of 0.29 meV, which is four spacings of the lower half of the modes. The modes have Bose–Einstein statistics, and the structure is frozen at every temperature. Anharmonicity, the long free paths of sound waves, any electrons' heat and a film's interfaces are left out.", "known_error": "It usually reads low, and it failed its check on changes. For about 35 chalcogenide glasses and films at room temperature, it gave a median of about 0.75 of the measured value, and 0.6 to 1.15 for eight in ten. Most bulk selenides read about 0.7, as did Ge₂Sb₂Te₅, the best-measured film, while one laboratory's films and two Te-rich glasses mostly read high. It followed the changes among bulk Ge–Ga–Se glasses, but among like tellurides it did worse than assuming none. Other temperatures are unchecked, and many such glasses soften or crystallise below 600 K.", "at_300_k_w_per_m_k": 0.15, "along_x_y_and_z_at_300_k_w_per_m_k": [0.147, 0.144, 0.16], "by_temperature_w_per_m_k": {"100 K": 0.141, "150 K": 0.147, "200 K": 0.149, "250 K": 0.15, "300 K": 0.15, "400 K": 0.151, "500 K": 0.151, "600 K": 0.151}}, "notes_on_the_results": {"remarks": ["4 of the 6 melts showed Bragg peaks at first, and ended amorphous only when cooled again, faster."]}, "run_times": ["r²SCAN+rVV10 relaxation, perturbation theory and Allen–Feldman sums in our DFT code (100 atoms): 1,033 s on 16 vCPUs (AMD EPYC)."]}